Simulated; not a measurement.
{"formula": "Hf2VSe6", "space_group": "C2/m", "property": "magnetic ground state among collinear orders", "method": {"name": "r²SCAN+rVV10", "program": "dft", "known_error": "On metals of V to Ni other than oxides and halides in our tests, it told rightly whether a magnet has a net moment or is an antiferromagnet in 82 of 96, made strong magnets' net moments 14% too large on average, and gave moments to 13 of 22 that have no magnetic order. Its competing phases and elements may have used any of our builds. Put on one zero, their energies agreed within 0.13 meV per atom in nine of ten, but about one magnetic run in fifty ended in another state."}, "notes": ["The moments are spins alone, and a site's is that within a sphere whose radius is about 0.4 of its atom's shortest bond.", "A label such as Se1 counts that element's sites, in the structure's order.", "The values with spin–orbit coupling rest on a further run, with no atom moved and the spins started along c. All the others leave it out.", "The polarisation is averaged over about 0.1 eV.", "Moments that are too large can reverse the polarisation's sign, as they do in iron.", "In our tests, without rVV10, r²SCAN made most magnetic metals' net moments too large, a few by over half. A weak moment can be several times too large, and even a large one may not be real.", "Without a U, r²SCAN+rVV10 can turn an insulating sulfide or selenide with moments into a metal, as r²SCAN did GaV₄S₈ in our tests, though most such metals had no gap in HSE06 either."], "caution": "Some of these results are doubtful; see the notes after them.", "values": {"magnetic_order": "ferromagnetic", "kind_of_order_is_decided_in_this_method": false, "net_moment_μB_per_formula_unit": 1.19, "magnetisation_T": 0.063, "site_moments_μB": {"V": 1.39, "Se1": -0.05, "Se2": -0.04, "Se3": -0.09}, "spin_polarisation_at_fermi_level_percent": 66, "with_spin_orbit": {"sizes_of_spin_moments_μB": {"V": 1.41}, "net_spin_moment_μB_per_formula_unit": 1.24}, "without_it_on_the_same_k_points": {"sizes_of_spin_moments_μB": {"V": 1.39}, "net_spin_moment_μB_per_formula_unit": 1.17}, "list_of_orders": [{"order": "parallel spins", "energy_meV_per_magnetic_atom": 0}, {"order": "spins opposed in none of the V–V pairs at 3.65 Å, all at 7.65 Å and all at 8.39 Å", "energy_meV_per_magnetic_atom": 0.4}, {"order": "spins opposed in none of the V–V pairs at 3.65 Å, half at 7.65 Å and none at 8.39 Å", "energy_meV_per_magnetic_atom": 11.9}, {"order": "spins opposed in none of the V–V pairs at 3.65 Å, all at 7.65 Å and none at 8.39 Å", "energy_meV_per_magnetic_atom": 19.3}, {"order": "spins opposed in all of the V–V pairs at 3.65 Å, all at 7.65 Å and half at 8.39 Å", "energy_meV_per_magnetic_atom": 34}]}, "structure": {"cell": {"a": 16.372, "b": 3.656, "c": 7.651, "beta": 106.96}, "sites": [["Hf", "4i", 0.3372, 0, 0.6728], ["V", "2a", 0, 0, 0], ["Se", "4i", 0.1631, 0, 0.0789], ["Se", "4i", 0.1654, 0, 0.5816], ["Se", "4i", 0.5041, 0, 0.7697]], "relaxed_in": "r²SCAN+rVV10", "starting_structure": "a calculated one from the Alexandria database"}, "ground_state": {"method": "r²SCAN+rVV10", "program": "dft", "energy_above_hull_meV_per_atom": 57}, "notes_on_the_results": {"notes": ["By their coarse meshes of k-points, the list's energies can be several meV off.", "The magnetic order is undecided, since the lowest states are too close to rank with confidence. One of them has opposed spins and no net moment, and the values are for another.", "No state is clearly lower than this one, of those found from 14 collinear starts. The list's distances and energies, per V, are from rougher runs with fewer k-points, on the structure relaxed from parallel spins. With the two compared states relaxed and with the full k-points, the best other state lies 0.1 meV per V lower. That is so slight that parallel spins are shown by convention. The list leaves out further states, from +20 up."]}}